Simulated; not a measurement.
{"formula": "Sc6GeSe5", "space_group": "C2/m", "property": "band gap", "method": {"name": "HSE06, without phonons or spin–orbit coupling", "program": "dft", "known_error": "In our tests HSE06 closed several narrow gaps, of up to 0.3 eV, and an optical one of 0.75 eV. A zero can also be false where the real crystal has a lower symmetry."}, "notes": ["The calculation keeps the crystal's symmetry, so it could miss a gap that needs orbitals or charges to order, or atoms to pair."], "structure": {"cell": {"a": 6.708, "b": 11.624, "c": 6.71, "beta": 109.44}, "sites": [["Sc", "4i", 0.2393, 0, 0.7583], ["Sc", "8j", 0.2404, 0.1602, 0.2417], ["Ge", "2a", 0, 0, 0], ["Se", "2d", 0, 0.5, 0.5], ["Se", "4g", 0, 0.3338, 0], ["Se", "4h", 0, 0.1699, 0.5]], "relaxed_in": "r²SCAN", "starting_structure": "a calculated one from the Alexandria database"}, "values": {"band_gap_eV": 0.0}, "ground_state": {"method": "r²SCAN", "program": "dft", "energy_above_hull_meV_per_atom": 0, "band_gap_eV": 0.0, "magnetic_order": "none"}, "run_times": {"this_property": ["HSE06 single point with band energies (12 atoms, 4×4×4 k-mesh, bands at 8 k-points): 2.9 min on 16 vCPUs (AMD EPYC)."]}}